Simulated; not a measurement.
{"material": "YSi on InP(110)", "family": "semiconductors under one contact", "design": {"semiconductor": "InP", "face": "(110)", "contact": "YSi"}, "name": "YSi on InP(110)", "semiconductor": "InP", "semiconductor_face": "(110)", "contact": "YSi", "contact_structure": "CrB type", "contact_space_group": "Cmcm", "spin": "none, so any magnetic order is left out", "terminating_element": null, "segregated_element": null, "method": "Periodic cells of alternating semiconductor and contact, each with two interfaces and its own orientation of the contact, which takes the strain. The learned potential PET-MAD chose each cell's endings and arrangement. Our DFT code then relaxed all but the semiconductor's middle in r²SCAN (PAW, 480 eV). A barrier joins r²SCAN's Fermi level to the bulk's HSE06 band edges through the electrostatic potential in that middle, with spin–orbit coupling in the valence edge. It and the interface energy are means of the cell's two interfaces. The interface energy is against the bulk semiconductor and the strained contact, whose strain energy is the learned potential's, at the chemical potentials given, which are in the middle of any range that is left free, and against the pure element for any added atoms. That with no reservoir has each cell at the potentials that favour it least, of those that the two crystals allow. A relaxation has settled once its forces are under 0.12 eV/Å and the next step promises under 0.03 eV, or once they are under 0.35 eV/Å and two steps have gained under 0.03 eV.", "check_against_measurements": {"summary": "The calculated electron barriers were compared with 84 published values, for cleanly laid metals and a few silicides on 16 semiconductors, and their difference between two semiconductors under one contact was 0.42 eV off (root mean square), or 0.38 eV without two partly finished cases. Diamond, SiC, GaN and ZnO were then set aside, as their barriers had been 0.6 to 1.2 eV off in separate checks of changing the contact, and on the other eleven it was 0.30 eV off, against 0.58 eV for predicting none, with barriers that were 0.16 eV too low on average, and nearly 0.4 eV on ZnS, ZnTe and CdTe. The difference between two contacts on one III–V crystal was worse than predicting none, and so was that between two nitrides or other such compounds on Si or Ge. On Ge, counting a later comparison, six of the seven contacts that were calculated under 0.35 eV measure 0.49 to 0.60. The ordered alloys, InAs, GaSb, AlSb, AlP, BP, BAs, BeTe, CdSe, the polar faces of CdS, compound contacts on any of these but Si and Ge, hole barriers, interface energies and the effect of changing the face are unchecked.", "properties": {"electron barrier": {"bar": "missed, with an error in a change of 0.42 eV, against a bar of 0.40 and 1.50 for predicting no change, once two partly finished cases are counted", "least_change_taken_as_resolved": "0.45 eV"}}, "failed": {"a barrier's change between two contacts on one III–V crystal": "an error in a change of 0.22 eV, against a bar of 0.40 and 0.17 for predicting no change", "a barrier's change between two nitrides or other such compounds on Si or Ge": "an error in a change of 0.36 eV, against a bar of 0.40 and 0.26 for predicting no change"}}, "notes": ["every interface is clean and at 0 K; the search lets the outer 3 to 4 Å of each crystal mix, which for a reactive metal can take up most or all of the contact, as that may be only 11 Å thick", "the search is short and can miss the lowest arrangement, and the barriers have no image lowering or band bending", "the k-mesh is shifted to leave out the zone's centre, so states at a band's very edge aren't sampled; a negative barrier means that the Fermi level lies in the band, and its size is rough", "VASP supplied the band edges' small steps from the k-mesh to the true extrema, and the spin–orbit shift"], "caution": "Some of these results are doubtful; see the notes after them.", "electron_barrier_eV": 0.3, "hole_barrier_eV": 1.03, "hse06_band_gap_eV": 1.34, "interface_energy_J_per_m2": -0.58, "interface_energy_with_no_reservoir_J_per_m2": 0.43, "values_are": "means over the cells", "cells_without_a_result": 0, "barrier_standard_error_eV": 0.13, "barrier_standard_error_is": "from the difference between a cell's two interfaces", "chemical_potentials_against_the_elements_eV": {"In": -0.38, "P": -0.38, "Y": -0.92, "Si": -0.92}, "cells": [{"contact_face": "(010)", "contact_strains_percent": [2.5, -2.6], "area_angstrom2": 98.6, "formula": "In42P48Si24Y35", "electron_barrier_eV": 0.18, "hole_barrier_eV": 1.16, "interface_energy_J_per_m2": -0.56, "k_mesh": [4, 2, 1], "largest_force_eV_per_angstrom": 0.038, "relaxation_settled": true, "thickest_mixed_layer_angstrom": 0.2, "contact_atoms": 59, "contact_atoms_over_3.6_angstrom_from_the_semiconductors": 38, "structure_from_the_learned_potential": {"lattice_angstrom": [[8.349, 0.0, 0.0], [0.0, 11.807, 0.0], [-4.187, 1.78, 37.344]], "species": ["Si", "Si", "Si", "Si", "Si", "Si", "Y", "Y", "Y", "Y", "Y", "Y", "Y", "Y", "P", "Y", "P", "Y", "Y", "P", "P", "In", "In", "P", "P", "P", "P", "In", "In", "In", "P", "P", "In", "In", "P", "In", "In", "P", "In", "In", "In", "In", "P", "P", "P", "P", "In", "In", "In", "In", "P", "P", "P", "P", "In", "In", "In", "In", "P", "P", "P", "P", "In", "In", "In", "In", "P", "P", "P", "P", "In", "In", "In", "In", "P", "P", "P", "P", "In", "In", "In", "In", "P", "P", "P", "P", "In", "In", "P", "P", "P", "In", "In", "P", "In", "In", "In", "P", "P", "In", "P", "P", "In", "P", "P", "P", "Y", "Y", "Y", "Y", "Y", "Y", "P", "Y", "Y", "Y", "Y", "Y", "Y", "Si", "Si", "Si", "Si", "Si", "Si", "Si", "Si", "Si", "Si", "Si", "Si", "Y", "Y", "Y", "Y", "Y", "Y", "Y", "Y", "Y", "Y", "Y", "Y", "Si", "Si", "Si", "Si", "Si", "Si"], "cartesian_positions_angstrom": [[4.202, 1.682, -15.434], [8.327, 9.572, -15.185], [4.196, 9.544, -15.19], [8.345, 1.682, -15.172], [8.333, 5.589, -15.125], [4.19, 5.617, -15.125], [2.128, 11.545, -14.637], [2.132, 3.62, -14.577], [2.081, 7.591, -14.526], [6.226, 3.585, -14.509], [6.233, 11.57, -14.514], [6.264, 7.58, -14.448], [4.041, 9.554, -12.09], [0.064, 9.595, -12.057], [2.106, 11.511, -12.013], [0.288, 1.621, -12.012], [2.099, 3.633, -11.952], [4.055, 5.674, -11.924], [0.057, 5.662, -11.914], [2.053, 7.602, -11.673], [6.247, 7.593, -11.663], [5.744, 0.353, -11.326], [6.196, 2.733, -9.538], [8.242, 10.472, -9.459], [4.347, 10.449, -9.45], [8.197, 4.42, -9.423], [4.318, 4.508, -9.399], [2.078, 9.027, -9.316], [2.123, 3.27, -9.311], [6.304, 8.8, -9.283], [2.089, 1.505, -7.399], [2.09, 7.38, -7.354], [8.329, 5.855, -7.32], [4.199, 5.891, -7.295], [6.258, 1.491, -7.29], [8.339, 0.041, -7.274], [4.181, 0.043, -7.268], [6.276, 7.347, -7.256], [2.087, 2.952, -5.218], [2.087, 8.855, -5.218], [6.262, 2.952, -5.218], [6.262, 8.855, -5.218], [0.0, 10.331, -5.218], [0.0, 4.428, -5.218], [4.174, 10.331, -5.218], [4.174, 4.428, -5.218], [4.174, 5.904, -3.131], [4.174, 0.0, -3.131], [0.0, 5.904, -3.131], [0.0, 0.0, -3.131], [2.087, 1.476, -3.131], [2.087, 7.38, -3.131], [6.262, 1.476, -3.131], [6.262, 7.38, -3.131], [6.262, 8.855, -1.044], [6.262, 2.952, -1.044], [2.087, 8.855, -1.044], [2.087, 2.952, -1.044], [4.174, 4.428, -1.044], [4.174, 10.331, -1.044], [0.0, 4.428, -1.044], [0.0, 10.331, -1.044], [0.0, 0.0, 1.044], [0.0, 5.904, 1.044], [4.174, 0.0, 1.044], [4.174, 5.904, 1.044], [6.262, 7.38, 1.044], [6.262, 1.476, 1.044], [2.087, 7.38, 1.044], [2.087, 1.476, 1.044], [2.087, 2.952, 3.131], [2.087, 8.855, 3.131], [6.262, 2.952, 3.131], [6.262, 8.855, 3.131], [0.0, 10.331, 3.131], [0.0, 4.428, 3.131], [4.174, 10.331, 3.131], [4.174, 4.428, 3.131], [4.174, 5.904, 5.218], [4.174, 0.0, 5.218], [0.0, 5.904, 5.218], [0.0, 0.0, 5.218], [2.087, 1.476, 5.218], [2.087, 7.38, 5.218], [6.262, 1.476, 5.218], [6.262, 7.38, 5.218], [6.299, 3.025, 7.227], [2.036, 3.025, 7.228], [4.169, 4.413, 7.278], [8.344, 4.521, 7.294], [8.344, 10.19, 7.299], [6.208, 8.759, 7.388], [2.128, 8.756, 7.389], [4.167, 10.34, 7.376], [8.337, 0.024, 9.201], [4.164, 0.252, 9.279], [4.172, 5.879, 9.318], [6.373, 1.634, 9.33], [1.948, 1.64, 9.337], [-0.001, 5.892, 9.492], [6.207, 7.408, 9.633], [2.139, 7.407, 9.635], [0.007, 3.493, 11.195], [4.173, 11.085, 11.75], [4.172, 3.624, 11.755], [-0.001, 11.231, 11.78], [6.376, 9.255, 11.987], [1.971, 9.255, 11.992], [6.089, 1.428, 12.054], [2.261, 1.42, 12.059], [6.172, 5.599, 12.099], [2.178, 5.602, 12.102], [-0.001, 7.362, 12.153], [0.003, 3.465, 14.458], [4.176, 3.506, 14.518], [0.0, 11.34, 14.54], [4.177, 11.3, 14.543], [4.176, 7.41, 14.594], [0.001, 7.395, 14.738], [6.257, 1.498, 15.17], [2.092, 1.497, 15.171], [2.089, 9.373, 15.237], [6.259, 9.372, 15.24], [6.259, 5.434, 15.242], [2.091, 5.435, 15.244], [2.083, 3.461, 16.763], [6.268, 3.461, 16.763], [2.108, 7.4, 16.864], [6.241, 7.4, 16.866], [2.09, 11.342, 16.791], [6.26, 11.342, 16.794], [0.001, 5.412, 17.532], [4.176, 5.423, 17.547], [0.0, 9.383, 17.568], [4.173, 9.378, 17.554], [0.002, 1.501, 17.486], [4.176, 1.497, 17.512], [2.112, 3.463, 19.795], [6.239, 3.463, 19.786], [2.089, 7.405, 19.876], [6.252, 7.404, 19.87], [2.088, 11.323, 19.836], [6.252, 11.322, 19.825], [0.015, 5.439, 20.511], [4.153, 5.431, 20.594], [0.001, 9.366, 20.592], [4.157, 9.368, 20.607], [0.022, 1.488, 20.475], [4.147, 1.49, 20.555]]}, "structure_relaxed_in_r2scan": {"lattice_angstrom": [[8.349, 0.0, 0.0], [0.0, 11.807, 0.0], [-4.174, 1.778, 37.333]], "species": ["Si", "Si", "Si", "Si", "Si", "Si", "Y", "Y", "Y", "Y", "Y", "Y", "Y", "Y", "P", "Y", "P", "Y", "Y", "P", "P", "In", "In", "P", "P", "P", "P", "In", "In", "In", "P", "P", "In", "In", "P", "In", "In", "P", "In", "In", "In", "In", "P", "P", "P", "P", "In", "In", "In", "In", "P", "P", "P", "P", "In", "In", "In", "In", "P", "P", "P", "P", "In", "In", "In", "In", "P", "P", "P", "P", "In", "In", "In", "In", "P", "P", "P", "P", "In", "In", "In", "In", "P", "P", "P", "P", "In", "In", "P", "P", "P", "In", "In", "P", "In", "In", "In", "P", "P", "In", "P", "P", "In", "P", "P", "P", "Y", "Y", "Y", "Y", "Y", "Y", "P", "Y", "Y", "Y", "Y", "Y", "Y", "Si", "Si", "Si", "Si", "Si", "Si", "Si", "Si", "Si", "Si", "Si", "Si", "Y", "Y", "Y", "Y", "Y", "Y", "Y", "Y", "Y", "Y", "Y", "Y", "Si", "Si", "Si", "Si", "Si", "Si"], "cartesian_positions_angstrom": [[4.192, 1.664, -15.338], [8.326, 9.532, -15.161], [4.19, 9.52, -15.166], [8.334, 1.654, -15.162], [8.334, 5.58, -15.142], [4.18, 5.577, -15.15], [2.113, 11.522, -14.593], [2.11, 3.609, -14.562], [2.081, 7.548, -14.53], [6.228, 3.575, -14.491], [6.228, 11.544, -14.506], [6.248, 7.525, -14.456], [4.034, 9.504, -12.081], [0.074, 9.544, -12.056], [2.118, 11.489, -11.976], [0.26, 1.574, -11.908], [2.101, 3.567, -11.954], [4.054, 5.636, -11.912], [0.052, 5.637, -11.899], [2.051, 7.569, -11.693], [6.256, 7.597, -11.659], [5.642, 0.425, -11.385], [6.198, 2.718, -9.52], [8.244, 10.521, -9.494], [4.332, 10.465, -9.473], [8.202, 4.399, -9.408], [4.337, 4.505, -9.381], [2.073, 9.037, -9.367], [2.142, 3.268, -9.324], [6.302, 8.85, -9.296], [2.093, 1.501, -7.389], [2.081, 7.404, -7.369], [8.328, 5.866, -7.333], [4.198, 5.914, -7.302], [6.257, 1.474, -7.262], [8.342, 0.033, -7.283], [4.181, 0.029, -7.282], [6.279, 7.368, -7.265], [2.087, 2.952, -5.218], [2.087, 8.855, -5.218], [6.262, 2.952, -5.218], [6.262, 8.855, -5.218], [0.0, 10.331, -5.218], [0.0, 4.428, -5.218], [4.174, 10.331, -5.218], [4.174, 4.428, -5.218], [4.174, 5.904, -3.131], [4.174, 0.0, -3.131], [0.0, 5.904, -3.131], [0.0, 0.0, -3.131], [2.087, 1.476, -3.131], [2.087, 7.38, -3.131], [6.262, 1.476, -3.131], [6.262, 7.38, -3.131], [6.262, 8.855, -1.044], [6.262, 2.952, -1.044], [2.087, 8.855, -1.044], [2.087, 2.952, -1.044], [4.174, 4.428, -1.044], [4.174, 10.331, -1.044], [0.0, 4.428, -1.044], [0.0, 10.331, -1.044], [0.0, 0.0, 1.044], [0.0, 5.904, 1.044], [4.174, 0.0, 1.044], [4.174, 5.904, 1.044], [6.262, 7.38, 1.044], [6.262, 1.476, 1.044], [2.087, 7.38, 1.044], [2.087, 1.476, 1.044], [2.087, 2.952, 3.131], [2.087, 8.855, 3.131], [6.262, 2.952, 3.131], [6.262, 8.855, 3.131], [0.0, 10.331, 3.131], [0.0, 4.428, 3.131], [4.174, 10.331, 3.131], [4.174, 4.428, 3.131], [4.174, 5.904, 5.218], [4.174, 0.0, 5.218], [0.0, 5.904, 5.218], [0.0, 0.0, 5.218], [2.087, 1.476, 5.218], [2.087, 7.38, 5.218], [6.262, 1.476, 5.218], [6.262, 7.38, 5.218], [6.267, 3.048, 7.231], [2.08, 3.048, 7.231], [4.174, 4.491, 7.318], [8.348, 4.502, 7.293], [8.348, 10.239, 7.278], [6.226, 8.795, 7.362], [2.12, 8.794, 7.363], [4.173, 10.354, 7.366], [8.345, 0.059, 9.199], [4.171, 0.246, 9.29], [4.176, 5.95, 9.439], [6.366, 1.642, 9.332], [1.975, 1.642, 9.334], [0.0, 5.929, 9.455], [6.259, 7.493, 9.582], [2.091, 7.492, 9.585], [0.004, 3.547, 11.306], [4.174, 11.073, 11.779], [4.174, 3.41, 11.921], [-0.002, 11.195, 11.776], [6.383, 9.198, 11.928], [1.962, 9.199, 11.932], [6.097, 1.385, 12.04], [2.249, 1.384, 12.042], [6.079, 5.542, 11.986], [2.27, 5.546, 11.987], [-0.002, 7.341, 12.147], [-0.002, 3.437, 14.492], [4.172, 3.453, 14.601], [-0.001, 11.309, 14.541], [4.173, 11.265, 14.571], [4.174, 7.366, 14.639], [-0.001, 7.329, 14.718], [6.269, 1.45, 15.207], [2.078, 1.447, 15.208], [2.088, 9.339, 15.253], [6.258, 9.34, 15.253], [6.253, 5.389, 15.262], [2.092, 5.393, 15.265], [2.066, 3.42, 16.812], [6.28, 3.421, 16.811], [2.11, 7.368, 16.891], [6.239, 7.368, 16.89], [2.085, 11.301, 16.831], [6.263, 11.299, 16.83], [-0.001, 5.39, 17.543], [4.175, 5.387, 17.564], [-0.001, 9.349, 17.555], [4.175, 9.343, 17.556], [-0.001, 1.455, 17.507], [4.174, 1.454, 17.523], [2.096, 3.441, 19.812], [6.254, 3.427, 19.817], [2.088, 7.376, 19.884], [6.259, 7.374, 19.866], [2.088, 11.292, 19.862], [6.261, 11.299, 19.853], [0.018, 5.404, 20.523], [4.152, 5.403, 20.584], [0.001, 9.338, 20.542], [4.168, 9.336, 20.575], [0.024, 1.465, 20.507], [4.15, 1.462, 20.558]]}}, {"contact_face": "(010)", "contact_strains_percent": [6.4, -6.2], "area_angstrom2": 98.6, "formula": "In44P48Si24Y36", "electron_barrier_eV": 0.43, "hole_barrier_eV": 0.91, "interface_energy_J_per_m2": -0.6, "rough_electron_barriers_at_the_semiconductors_upper_and_lower_faces_from_the_field_in_its_middle_eV": [0.16, 0.69], "depth_of_the_deepest_atom_whose_bonding_differs_from_the_bulks_angstrom": 4.2, "k_mesh": [4, 2, 1], "largest_force_eV_per_angstrom": 0.045, "relaxation_settled": true, "thickest_mixed_layer_angstrom": 4.2, "contact_atoms": 60, "contact_atoms_over_3.6_angstrom_from_the_semiconductors": 37, "structure_from_the_learned_potential": {"lattice_angstrom": [[0.0, 5.904, 0.0], [-16.698, 0.0, 0.0], [6.96, -0.017, 38.046]], "species": ["Si", "Si", "Si", "Si", "Si", "Si", "Y", "Y", "Y", "Y", "Y", "Y", "P", "Y", "P", "Y", "Y", "P", "P", "P", "P", "Y", "In", "P", "In", "In", "Y", "In", "In", "In", "P", "P", "P", "In", "P", "P", "In", "P", "In", "In", "In", "In", "In", "In", "P", "P", "P", "P", "In", "In", "In", "In", "P", "P", "P", "P", "In", "In", "In", "In", "P", "P", "P", "P", "In", "In", "In", "In", "P", "P", "P", "P", "In", "In", "In", "In", "P", "P", "P", "P", "In", "In", "In", "In", "P", "P", "P", "P", "P", "In", "In", "P", "In", "In", "P", "P", "In", "P", "P", "In", "In", "Y", "P", "In", "In", "In", "P", "P", "P", "P", "Y", "Y", "Y", "Y", "Y", "Y", "Y", "Y", "Y", "Y", "Y", "Y", "Si", "Si", "Si", "Si", "Si", "Si", "Si", "Si", "Si", "Si", "Si", "Si", "Y", "Y", "Y", "Y", "Y", "Y", "Y", "Y", "Y", "Y", "Y", "Y", "Si", "Si", "Si", "Si", "Si", "Si"], "cartesian_positions_angstrom": [[-2.205, 5.265, -16.008], [-7.735, 5.192, -15.865], [-13.328, 5.267, -15.662], [-10.51, 2.296, -15.663], [-16.112, 2.353, -15.499], [-4.881, 2.339, -15.511], [-10.492, 5.239, -15.033], [-7.699, 2.237, -15.008], [-13.299, 2.315, -14.895], [-4.922, 5.276, -14.836], [-16.232, 5.276, -14.784], [-2.157, 2.322, -14.688], [-2.29, 5.203, -13.821], [-10.464, 2.308, -12.571], [-10.406, 5.351, -12.364], [-15.997, 2.357, -12.289], [-4.91, 2.388, -12.289], [-7.704, 2.29, -12.296], [-13.216, 2.309, -12.133], [-15.854, 5.373, -12.08], [-5.373, 5.38, -12.087], [-13.151, 5.296, -11.994], [-7.886, 4.93, -11.972], [-2.087, 2.296, -11.681], [-1.634, 5.697, -11.112], [-10.682, 3.207, -9.578], [-7.866, 1.938, -9.59], [-5.306, 4.112, -9.507], [-14.771, 2.944, -9.351], [-1.103, 3.399, -9.324], [-8.085, 4.73, -9.32], [-12.788, 4.603, -9.316], [-2.1, 1.623, -7.489], [-4.207, 5.872, -7.466], [-10.368, 1.591, -7.371], [-6.232, 1.623, -7.363], [-0.151, 5.84, -7.371], [-14.68, 1.408, -7.278], [-12.498, 0.09, -7.254], [-8.276, 0.091, -7.081], [-10.436, 2.952, -5.218], [-6.262, 2.952, -5.218], [-2.087, 2.952, -5.218], [-14.611, 2.952, -5.218], [-12.524, 4.428, -5.218], [-8.349, 4.428, -5.218], [-4.174, 4.428, -5.218], [0.0, 4.428, -5.218], [-8.349, 0.0, -3.131], [-4.174, 0.0, -3.131], [0.0, 0.0, -3.131], [-12.524, 0.0, -3.131], [-10.436, 1.476, -3.131], [-6.262, 1.476, -3.131], [-2.087, 1.476, -3.131], [-14.611, 1.476, -3.131], [-6.262, 2.952, -1.044], [-2.087, 2.952, -1.044], [-14.611, 2.952, -1.044], [-10.436, 2.952, -1.044], [-8.349, 4.428, -1.044], [-4.174, 4.428, -1.044], [0.0, 4.428, -1.044], [-12.524, 4.428, -1.044], [-4.174, 0.0, 1.044], [0.0, 0.0, 1.044], [-12.524, 0.0, 1.044], [-8.349, 0.0, 1.044], [-6.262, 1.476, 1.044], [-2.087, 1.476, 1.044], [-14.611, 1.476, 1.044], [-10.436, 1.476, 1.044], [-2.087, 2.952, 3.131], [-14.611, 2.952, 3.131], [-10.436, 2.952, 3.131], [-6.262, 2.952, 3.131], [-4.174, 4.428, 3.131], [0.0, 4.428, 3.131], [-12.524, 4.428, 3.131], [-8.349, 4.428, 3.131], [0.0, 0.0, 5.218], [-12.524, 0.0, 5.218], [-8.349, 0.0, 5.218], [-4.174, 0.0, 5.218], [-2.087, 1.476, 5.218], [-14.611, 1.476, 5.218], [-10.436, 1.476, 5.218], [-6.262, 1.476, 5.218], [-4.154, 4.301, 7.142], [-10.581, 3.014, 7.169], [-2.03, 2.88, 7.315], [-16.682, 4.397, 7.334], [-14.55, 2.925, 7.367], [-6.304, 2.906, 7.372], [-12.578, 4.627, 7.371], [-8.406, 4.505, 7.473], [-3.911, 5.566, 9.278], [-1.918, 1.451, 9.476], [-5.759, 1.541, 9.504], [-13.998, 1.209, 9.528], [-16.53, 5.688, 9.545], [-10.951, 5.117, 9.568], [-11.243, 2.059, 9.554], [-7.734, 5.771, 9.867], [-3.715, 2.857, 10.858], [-9.157, 2.288, 11.133], [-14.753, 2.267, 12.009], [-0.833, 5.031, 12.014], [-11.872, 5.132, 12.135], [-6.34, 5.129, 12.155], [-0.756, 2.153, 12.167], [-14.682, 5.18, 12.237], [-12.069, 2.212, 12.27], [-6.402, 2.219, 12.378], [-3.591, 5.474, 12.454], [-9.084, 5.153, 12.596], [-3.602, 2.347, 14.732], [-9.172, 2.236, 14.805], [-0.794, 5.193, 14.75], [-14.722, 2.217, 14.786], [-11.923, 5.185, 14.839], [-6.365, 5.25, 14.858], [-0.82, 2.236, 15.403], [-3.569, 5.289, 15.45], [-14.717, 5.176, 15.454], [-6.378, 2.289, 15.504], [-11.944, 2.229, 15.512], [-9.152, 5.205, 15.563], [-10.538, 3.735, 17.081], [-7.763, 0.822, 17.102], [-16.112, 3.712, 17.007], [-13.323, 0.778, 17.051], [-4.99, 3.745, 17.055], [-2.199, 0.805, 16.986], [-10.542, 0.794, 17.842], [-7.762, 3.763, 17.849], [-16.116, 0.748, 17.754], [-13.328, 3.724, 17.807], [-4.973, 0.816, 17.802], [-2.201, 3.738, 17.737], [-10.509, 3.734, 20.1], [-7.765, 0.84, 20.15], [-16.084, 3.658, 20.049], [-13.36, 0.823, 20.074], [-4.986, 3.746, 20.086], [-2.199, 0.782, 20.022], [-10.54, 0.854, 20.856], [-7.759, 3.8, 20.925], [-16.128, 0.682, 20.751], [-13.33, 3.701, 20.854], [-4.981, 0.801, 20.835], [-2.178, 3.714, 20.75]]}, "structure_relaxed_in_r2scan": {"lattice_angstrom": [[0.0, 5.904, 0.0], [-16.698, 0.0, 0.0], [6.988, 0.061, 38.065]], "species": ["Si", "Si", "Si", "Si", "Si", "Si", "Y", "Y", "Y", "Y", "Y", "Y", "P", "Y", "P", "Y", "Y", "P", "P", "P", "P", "Y", "In", "P", "In", "In", "Y", "In", "In", "In", "P", "P", "P", "In", "P", "P", "In", "P", "In", "In", "In", "In", "In", "In", "P", "P", "P", "P", "In", "In", "In", "In", "P", "P", "P", "P", "In", "In", "In", "In", "P", "P", "P", "P", "In", "In", "In", "In", "P", "P", "P", "P", "In", "In", "In", "In", "P", "P", "P", "P", "In", "In", "In", "In", "P", "P", "P", "P", "P", "In", "In", "P", "In", "In", "P", "P", "In", "P", "P", "In", "In", "Y", "P", "In", "In", "In", "P", "P", "P", "P", "Y", "Y", "Y", "Y", "Y", "Y", "Y", "Y", "Y", "Y", "Y", "Y", "Si", "Si", "Si", "Si", "Si", "Si", "Si", "Si", "Si", "Si", "Si", "Si", "Y", "Y", "Y", "Y", "Y", "Y", "Y", "Y", "Y", "Y", "Y", "Y", "Si", "Si", "Si", "Si", "Si", "Si"], "cartesian_positions_angstrom": [[-2.197, 5.22, -16.01], [-7.724, 5.097, -15.913], [-13.322, 5.213, -15.681], [-10.486, 2.207, -15.692], [-16.095, 2.345, -15.483], [-4.848, 2.329, -15.527], [-10.477, 5.155, -15.096], [-7.67, 2.186, -15.041], [-13.288, 2.257, -14.92], [-4.927, 5.243, -14.868], [-16.21, 5.258, -14.82], [-2.148, 2.308, -14.696], [-2.316, 5.202, -13.826], [-10.42, 2.195, -12.563], [-10.368, 5.23, -12.431], [-15.938, 2.305, -12.267], [-4.888, 2.312, -12.198], [-7.671, 2.212, -12.316], [-13.161, 2.244, -12.157], [-15.834, 5.322, -12.108], [-5.341, 5.321, -12.155], [-13.108, 5.246, -12.009], [-7.852, 4.894, -11.957], [-2.002, 2.257, -11.695], [-1.619, 5.638, -11.199], [-10.75, 3.156, -9.606], [-7.873, 1.963, -9.582], [-5.316, 4.055, -9.518], [-14.779, 2.986, -9.344], [-1.141, 3.374, -9.321], [-8.039, 4.746, -9.325], [-12.798, 4.619, -9.316], [-2.128, 1.61, -7.487], [-4.254, 5.847, -7.498], [-10.382, 1.605, -7.375], [-6.239, 1.627, -7.342], [-0.138, 5.896, -7.325], [-14.671, 1.439, -7.282], [-12.493, 0.104, -7.25], [-8.289, 0.107, -7.083], [-10.436, 2.952, -5.218], [-6.262, 2.952, -5.218], [-2.087, 2.952, -5.218], [-14.611, 2.952, -5.218], [-12.524, 4.428, -5.218], [-8.349, 4.428, -5.218], [-4.174, 4.428, -5.218], [0.0, 4.428, -5.218], [-8.349, 0.0, -3.131], [-4.174, 0.0, -3.131], [0.0, 0.0, -3.131], [-12.524, 0.0, -3.131], [-10.436, 1.476, -3.131], [-6.262, 1.476, -3.131], [-2.087, 1.476, -3.131], [-14.611, 1.476, -3.131], [-6.262, 2.952, -1.044], [-2.087, 2.952, -1.044], [-14.611, 2.952, -1.044], [-10.436, 2.952, -1.044], [-8.349, 4.428, -1.044], [-4.174, 4.428, -1.044], [0.0, 4.428, -1.044], [-12.524, 4.428, -1.044], [-4.174, 0.0, 1.044], [0.0, 0.0, 1.044], [-12.524, 0.0, 1.044], [-8.349, 0.0, 1.044], [-6.262, 1.476, 1.044], [-2.087, 1.476, 1.044], [-14.611, 1.476, 1.044], [-10.436, 1.476, 1.044], [-2.087, 2.952, 3.131], [-14.611, 2.952, 3.131], [-10.436, 2.952, 3.131], [-6.262, 2.952, 3.131], [-4.174, 4.428, 3.131], [0.0, 4.428, 3.131], [-12.524, 4.428, 3.131], [-8.349, 4.428, 3.131], [0.0, 0.0, 5.218], [-12.524, 0.0, 5.218], [-8.349, 0.0, 5.218], [-4.174, 0.0, 5.218], [-2.087, 1.476, 5.218], [-14.611, 1.476, 5.218], [-10.436, 1.476, 5.218], [-6.262, 1.476, 5.218], [-4.143, 4.298, 7.143], [-10.523, 3.037, 7.178], [-2.023, 2.877, 7.316], [-16.67, 4.387, 7.34], [-14.54, 2.883, 7.398], [-6.291, 2.911, 7.358], [-12.577, 4.588, 7.35], [-8.37, 4.53, 7.469], [-3.916, 5.582, 9.263], [-1.95, 1.457, 9.497], [-5.765, 1.534, 9.5], [-13.988, 1.178, 9.591], [-16.574, 5.668, 9.565], [-11.052, 5.14, 9.582], [-11.19, 2.125, 9.597], [-7.78, 5.773, 9.903], [-3.766, 2.893, 10.804], [-9.141, 2.328, 11.179], [-14.765, 2.235, 12.036], [-0.867, 5.009, 12.025], [-11.881, 5.083, 12.182], [-6.354, 5.157, 12.196], [-0.784, 2.144, 12.156], [-14.707, 5.142, 12.195], [-12.076, 2.14, 12.284], [-6.41, 2.254, 12.411], [-3.602, 5.466, 12.435], [-9.121, 5.201, 12.616], [-3.609, 2.335, 14.751], [-9.187, 2.251, 14.855], [-0.811, 5.17, 14.75], [-14.729, 2.159, 14.785], [-11.95, 5.147, 14.877], [-6.38, 5.265, 14.894], [-0.824, 2.223, 15.298], [-3.583, 5.26, 15.436], [-14.745, 5.118, 15.397], [-6.381, 2.302, 15.469], [-11.969, 2.165, 15.459], [-9.173, 5.207, 15.576], [-10.499, 3.788, 17.151], [-7.766, 0.848, 17.179], [-16.107, 3.682, 16.987], [-13.306, 0.803, 17.098], [-4.97, 3.737, 17.092], [-2.224, 0.769, 17.004], [-10.526, 0.855, 17.851], [-7.747, 3.77, 17.854], [-16.116, 0.737, 17.695], [-13.326, 3.716, 17.784], [-4.972, 0.819, 17.782], [-2.2, 3.682, 17.704], [-10.478, 3.783, 20.119], [-7.752, 0.882, 20.165], [-16.074, 3.63, 20.012], [-13.355, 0.843, 20.081], [-4.963, 3.761, 20.087], [-2.187, 0.752, 19.988], [-10.546, 0.894, 20.839], [-7.726, 3.838, 20.896], [-16.145, 0.647, 20.644], [-13.311, 3.734, 20.818], [-4.964, 0.817, 20.786], [-2.161, 3.681, 20.691]]}}], "notes_on_the_results": {"notes": ["in cells 1 and 2 the two interfaces together are rich in the semiconductor's anions, as the search could choose among a face's endings and add atoms; a real contact with fewer to draw on could have another barrier", "in 1 of its 2 cells the two crystals have mixed, so the interface isn't abrupt: the barrier there is that of the mixed layer found, and not of the contact's own crystal and face, and the interface energy includes the heat of that reaction, as far as this thin cell and short search let it go", "the search could add or remove atoms at the chemical potentials given, as if from a reservoir, and the interface energy includes what that gained; had the two crystals been their only source, with pure elements left over, the same cells would give 0.43 J/m², or less if those elements reacted in turn"]}, "run_times": ["structure search with the learned potential PET-MAD, 6 runs (145 to 167 atoms): 685 to 1,486 s each on 16 vCPUs (AMD EPYC).", "r²SCAN relaxation in our DFT code, 2 runs (149 to 152 atoms): 190 to 231 s each on 16 vCPUs (AMD EPYC).", "r²SCAN single point in our DFT code (149 atoms): 324 s on 16 vCPUs (AMD EPYC).", "r²SCAN single point in our DFT code (152 atoms): 109 s on 16 vCPUs (AMD EPYC)."]}